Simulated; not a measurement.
{"formula": "BiInS3", "space_group": "P2_1/m", "property": "point defect", "of": {"defect": "In vacancy"}, "method": {"name": "HSE06 supercell at one k-point, with the atoms held where r²SCAN+rVV10 left them after a search in PBEsol, and corrected for its size", "program": "VASP 6.6.1, with our DFT code for the band gap and the permittivities, and pydefect 0.10.1 for the correction", "known_error": "This sort of defect wasn't checked systematically, but donors' levels deeper than 0.1 eV were 0.3 eV from measured ones on average, and anion vacancies' 0.5 eV."}, "notes": ["Charges from +3 to −3 were calculated, in a supercell of 50 atoms whose images lie 10.2 Å apart. There, at one mean-value k-point, away from Γ, VASP relaxed 40 defect structures with PBEsol, and then, with r²SCAN+rVV10, the best at each charge that the defect held. A relaxation stops, often at its first step in the second functional, once it is predicted to gain under 4 meV more in the first or 8 meV in the second, and that gain is counted. One that runs out of steps may have up to 50 meV left. The size correction (after Kumagai and Oba) uses a static permittivity of 14 to 48 by axis.", "At a charge of −1 or above, the vacancy's holes can bond the anions around it in many ways. So further starting structures brought those anions together, or moved one towards the empty site. The most promising new structures, if any, were also relaxed in r²SCAN+rVV10, and count where it finds them clearly lower. A still lower one isn't ruled out.", "The remaining notes are on the crystal's structure and ground state.", "Without spin–orbit coupling, the gap in r²SCAN+rVV10 of a compound of Pb, Bi or Po can be far wider than the real one, as it is in PbTe and Bi₂Te₃.", "With spin–orbit coupling a gap in r²SCAN+rVV10 is usually too narrow, so it needn't be nearer the real one than the gap without."], "caution": "Some of these results are doubtful; see the notes after them.", "structure": {"cell": {"a": 6.535, "b": 3.887, "c": 9.791, "beta": 92.66}, "sites": [["Bi", "2e", 0.1092, 0.25, 0.3512], ["In", "2e", 0.7436, 0.25, 0.9946], ["S", "2e", 0.0713, 0.25, 0.851], ["S", "2e", 0.4269, 0.25, 0.1474], ["S", "2e", 0.748, 0.25, 0.4799]], "relaxed_in": "r²SCAN+rVV10", "starting_structure": "a calculated one from the Materials Project"}, "values": {"host_band_gap_eV": 1.97, "stable_charges": [3, 1, -3], "further_charges_may_be_stable": true, "transition_levels": [{"charges": "+3/+1", "above_valence_band_eV": null, "below_conduction_band_eV": null}, {"charges": "+1/-3", "above_valence_band_eV": 1.03, "below_conduction_band_eV": 0.94}]}, "ground_state": {"method": "r²SCAN+rVV10", "program": "our DFT code", "energy_above_hull_meV_per_atom": 29, "magnetic_order": "none"}, "notes_on_the_results": {"notes": ["VASP then ran HSE06 on five of the defect's structures and on the perfect cell, with the atoms held. Those are the states that were stable in r²SCAN or might become so, and the hybrid hasn't tested any other charge. The valence-band top is the perfect cell's highest level, moved by r²SCAN's step from its k-point to the true top, and the gap of 2.0 eV is HSE06's by our DFT code. These values leave out spin–orbit coupling, which narrows the ground state's gap by 0.50 eV.", "A hybrid can put a charge's structures and spins in another order than r²SCAN+rVV10 does, and tends to favour bonds between anions. So any other one that r²SCAN+rVV10 had relaxed was to be repeated too, if by r²SCAN+rVV10's differences of energy it would come within 0.2 eV of being stable in HSE06, within 0.5 eV at a charge that HSE06 hadn't yet run, or within 0.8 eV where it has more such bonds than r²SCAN+rVV10's choice. One such state at a charge of +2 was left out, since r²SCAN+rVV10 holds its carriers only loosely. It may be stable all the same. No other came so near.", "As the Fermi level rises through the gap, the defect's charge goes from +3 to +1, then −3. (+1/−3) lies 1.03 eV above the valence-band top and 0.94 eV below the conduction-band bottom. It takes more than one electron at once, but a charge between may be stable, so a negative U isn't shown.", "At a charge of −3, its 6 nearest S (at first 2.61 to 2.71 Å away) move about 0.15 Å outwards. At a charge of +1, one S atom nearby moves 2.4 Å, into the empty site, and then has 2 S at 2.10 Å. At a charge of +3, one S atom nearby moves 2.9 Å, into the empty site, and then has 3 S at 2.09 Å.", "At a charge of +3 it has in effect become S on In's site beside a vacancy of S. No barrier to that change was calculated, so a plain vacancy may persist, with other levels. Only the nearest neighbours are listed, so longer bonds may be left out.", "Separate calculations, on this crystal or similar ones, suggest that, at a charge of +1 or −1, the vacancy may have a lower structure than this search found. So the values that this is estimated to change most aren't given, and others may be off by some tenths of an eV. The other values and notes are for the structures that were found, which may persist behind a barrier that wasn't calculated.", "The remaining notes are on the crystal's structure and ground state.", "The crystal lies 29 meV per atom above another structure of this formula, one built by analogy with a form of InSbS₃, in space group Pnma."]}, "run_times": {"this_property": ["Our DFT code, r²SCAN single point, 2 runs (10 atoms): 7 s (36 k-points) and 39 s (150 k-points) on 4 vCPUs.", "Our DFT code, r²SCAN single point with band energies (10 atoms, 36 k-points, bands at 102 k-points): 7 s on 16 vCPUs (Intel Xeon).", "Our DFT code, r²SCAN single point with band energies, 4 runs (10 atoms): from 8 s (72 k-points, bands at 4 k-points) to 15 s (36 k-points, bands at 46 k-points) on 4 vCPUs (Intel Xeon), summing to 48 s.", "Our DFT code, HSE06 single point with band energies (10 atoms, 36 k-points, bands at 5 k-points): 73 s on 16 vCPUs (AMD EPYC).", "Our DFT code, r²SCAN DFPT Γ-point phonons, permittivity and Born charges with their ground state (10 atoms, 60 k-points, further k-points of its own for the field's response): 84 s on 4 vCPUs (AMD EPYC 9R45).", "pydefect, finite-size charge corrections, 57 runs: 2 to 6 s each on 4 vCPUs, summing to 2.3 min.", "Its runs, timed or not, include those on the perfect crystal, and the semilocal search for the defect's structures."]}}